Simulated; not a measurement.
{"guest": "Zn", "face": "TiSi(210)", "about": "Zn in place of Si, from the face inwards. That bears on whether it gathers at the face of a growing film of TiSi, or is buried in it. The face was cut from the crystal with a = 6.52, b = 3.63, c = 4.99 Å, with Si and Ti outermost.", "method": "Plane-wave PAW DFT in VASP 6.6.1, with its usual datasets at 450 eV. rev-vdW-DF2 made the structures, from the proposals of the learned potential PET-MAD. RPBE, BEEF-vdW and r²SCAN+rVV10 are single points on those, with all lengths scaled to each one's own lattice. The face is an ideal one, in a small cell with no other defect, and energies are electronic unless they say otherwise. The slab is Ti40Si40, 10.6 Å thick with its lowest 24 atoms held, in a cell of 0.97 nm² by 24 Å. Its k-mesh is 2×2 shifted for structures and 3×4 shifted for energies, which are extrapolated from a Gaussian smearing of 0.2 eV, and have a dipole correction. The slab's runs have no spin, and each state was tested for a magnet from one start in rev-vdW-DF2. Against rev-vdW-DF2's, lengths are +1.0% in RPBE, +0.1% in BEEF-vdW, -0.2% in r²SCAN+rVV10. The guest is counted from solid Zn, and the atom that it replaces from solid Si, which needn't be in equilibrium with this compound.", "search": "One Si atom was replaced in each of 4 of its planes. At each site, PET-MAD relaxed 32 starts up to 1.5 Å off the site, and DFT the lowest one or two that stayed within 2.4 Å of it and left the other atoms on theirs. Any structure in which whole planes of the film had slid was set aside, even if lower, since these values are for the unfaulted film. The guest may be lower between the atoms, on top of the face, or where a neighbour has filled the site, none of which is sought here, and nor is any barrier.", "known_errors": ["Our check against measurements, mostly quoted ones, had only lone atoms in pure metals, with no halogen and only two on a lattice site. It added the interstitials' zero-point energies. For the deepest H's energy against the enthalpy of solution in the bulk, in 14 cases (H), rev-vdW-DF2 was off by a mean 0.11 eV (24% of their mean size), and by 21% in the changes between them, which met our mark. The first figure is 42% in RPBE, 52% in BEEF-vdW and 23% in r²SCAN+rVV10. For the face's state against the deepest, beside the enthalpy of segregation, in 15 cases (C, S, Si and H), rev-vdW-DF2 was off by a mean 0.29 eV (23% of their mean size), and by 56% in the changes between them, which missed our mark. The first figure is 25% in RPBE, 25% in BEEF-vdW and 30% in r²SCAN+rVV10. Those on a lattice site were off by 0.70 eV (50%) and 0.75 eV (79%), against measurements that we had marked beforehand as weak.", "In random samples, the differences between a case's states and tops moved by a mean 0.01 eV (1% of their mean size) and at most 0.10 eV, in 174 cases, with two more k-points each way in rev-vdW-DF2. Lone atoms' formation energies then moved by a mean 0.01 eV (1% of their mean size) and at most 0.14 eV, in 171 cases. The Bader charges' grid wasn't tested.", "Our DFT code, a second code with its own datasets, differed on the energies between states and tops by a mean 0.02 eV (1% of their mean size) and at most 0.14 eV, in 122 cases, and in r²SCAN+rVV10 by a mean 0.02 eV (1% of their mean size) and at most 0.15 eV, in 122 cases. It didn't repeat the formation energies.", "On lattice sites, a larger slab moved those differences in rev-vdW-DF2 by a mean 0.11 eV (13% of their mean size) and at most 0.53 eV, in 18 cases, and the formation energies by a mean 0.09 eV (5% of their mean size) and at most 0.59 eV, in 20 cases.", "Between the atoms, a larger slab moved those differences in rev-vdW-DF2 by a mean 0.08 eV (4% of their mean size) and at most 0.37 eV, in 9 cases, and the formation energies by a mean 0.05 eV (4% of their mean size) and at most 0.20 eV, in 9 cases.", "With three times the starts, on the same potential, 1 of 119 states and 1 of 15 tops were new or over 0.05 eV lower."], "sites": [{"site_under_the_outermost_atoms_Å": 0.0, "the_guest_lies": "in the site", "formation_energy_eV": {"rev-vdW-DF2": 1.49, "RPBE": 1.46, "BEEF-vdW": 1.45, "r²SCAN+rVV10": 1.66, "range": "0.21 eV, 14% of their mean size", "signs": "agree"}, "energy_over_that_at_5.0_Å_eV": {"rev-vdW-DF2": 0.31, "RPBE": 0.27, "BEEF-vdW": 0.18, "r²SCAN+rVV10": 0.48, "range": "0.30 eV, 97% of their mean size", "signs": "agree"}, "in_rev-vdW-DF2": {"move_off_the_site_Å": 0.11, "height_over_the_clean_face's_outermost_atoms_Å": 0.1, "nearest_neighbours_Å": {"Si": [2.44], "Ti": [2.61, 2.67, 2.76, 2.77, 2.87]}, "bader_charge_e": -0.73, "largest_move_of_a_film_atom_Å": 0.09, "it_and_its_neighbours_Å": "Zn 0.00 0.00 0.10; Si 0.96 2.09 -0.69; Ti -2.35 -1.03 -0.41; Ti 0.67 -2.40 -0.85; Ti 0.10 0.19 -2.65; Ti 2.71 0.11 -0.44; Ti -1.63 2.15 -0.87"}}, {"site_under_the_outermost_atoms_Å": 0.7, "the_guest_lies": "in the site", "formation_energy_eV": {"rev-vdW-DF2": 1.42, "RPBE": 1.43, "BEEF-vdW": 1.48, "r²SCAN+rVV10": 1.5, "range": "0.08 eV, 5% of their mean size", "signs": "agree"}, "energy_over_that_at_5.0_Å_eV": {"rev-vdW-DF2": 0.24, "RPBE": 0.24, "BEEF-vdW": 0.2, "r²SCAN+rVV10": 0.33, "range": "0.13 eV, 51% of their mean size", "signs": "agree"}, "in_rev-vdW-DF2": {"move_off_the_site_Å": 0.04, "height_over_the_clean_face's_outermost_atoms_Å": -0.64, "nearest_neighbours_Å": {"Si": [2.39, 2.5], "Ti": [2.55, 2.62, 2.64, 2.67, 2.81]}, "bader_charge_e": -0.8, "largest_move_of_a_film_atom_Å": 0.07, "it_and_its_neighbours_Å": "Zn 0.00 0.00 -0.64; Si -2.26 0.46 -0.01; Si 0.20 1.62 -2.53; Ti 1.67 -1.92 -0.40; Ti -1.56 -2.10 -0.82; Ti 2.33 1.23 -0.85; Ti -0.67 2.57 -0.41; Ti 0.86 -0.91 -3.16"}}, {"site_under_the_outermost_atoms_Å": 3.4, "the_guest_lies": "in the site", "formation_energy_eV": {"rev-vdW-DF2": 1.27, "RPBE": 1.29, "BEEF-vdW": 1.38, "r²SCAN+rVV10": 1.27, "range": "0.11 eV, 8% of their mean size", "signs": "agree"}, "energy_over_that_at_5.0_Å_eV": {"rev-vdW-DF2": 0.09, "RPBE": 0.09, "BEEF-vdW": 0.1, "r²SCAN+rVV10": 0.09, "range": "0.01 eV, of values near zero", "signs": "agree"}, "in_rev-vdW-DF2": {"move_off_the_site_Å": 0.03, "height_over_the_clean_face's_outermost_atoms_Å": -3.34, "nearest_neighbours_Å": {"Si": [2.38, 2.38], "Ti": [2.57, 2.58, 2.59, 2.61, 2.63, 2.81, 2.83]}, "bader_charge_e": -0.93, "largest_move_of_a_film_atom_Å": 0.08, "it_and_its_neighbours_Å": "Zn 0.00 0.00 -3.34; Si -0.89 -2.06 -2.56; Si 1.52 -0.91 -4.94; Ti -0.04 -0.16 -0.78; Ti -0.17 1.14 -5.66; Ti -0.59 2.42 -2.63; Ti 2.39 1.03 -3.14; Ti -2.62 -0.08 -3.13; Ti 1.71 -2.11 -2.64; Ti -0.80 -2.03 -5.15"}}, {"site_under_the_outermost_atoms_Å": 5.0, "the_guest_lies": "in the site", "formation_energy_eV": {"rev-vdW-DF2": 1.18, "RPBE": 1.19, "BEEF-vdW": 1.28, "r²SCAN+rVV10": 1.17, "range": "0.11 eV, 9% of their mean size", "signs": "agree"}, "in_rev-vdW-DF2": {"move_off_the_site_Å": 0.04, "height_over_the_clean_face's_outermost_atoms_Å": -4.96, "nearest_neighbours_Å": {"Si": [2.39, 2.39], "Ti": [2.58, 2.6, 2.62, 2.62, 2.62, 2.81, 2.83]}, "bader_charge_e": -0.86, "largest_move_of_a_film_atom_Å": 0.07, "it_and_its_neighbours_Å": "Zn 0.00 0.00 -4.96; Si -0.15 -1.77 -3.37; Si 2.19 -0.55 -5.74; Ti -1.64 1.88 -5.63; Ti 1.60 2.04 -5.14; Ti -2.26 -1.31 -5.13; Ti -0.85 0.78 -2.60; Ti 0.17 -0.08 -7.57; Ti 0.69 -2.64 -5.62; Ti 2.09 -0.52 -3.12"}}], "doubts": ["Some of these results are doubtful; see the notes after them."], "notes_on_the_results": {"doubts": ["The state at 0.7 Å may be a magnet, as its test with spin gave no usable energy."]}, "run_times": ["rev-vdW-DF2 single points on a crystal at several volumes in VASP, 3 runs (2 to 8 atoms): 395 to 549 s each on 16 vCPUs (AMD EPYC, Intel Xeon).", "RPBE single points on a crystal at several volumes in VASP, 3 runs (2 to 8 atoms): 23 to 211 s each on 16 vCPUs (AMD EPYC, Intel Xeon).", "BEEF-vdW single points on a crystal at several volumes in VASP, 3 runs (2 to 8 atoms): 263 to 566 s each on 16 vCPUs (AMD EPYC, Intel Xeon).", "r²SCAN+rVV10 single points on a crystal at several volumes in VASP, 3 runs (2 to 8 atoms): 166 to 863 s each on 16 vCPUs (AMD EPYC).", "a search with the learned potential PET-MAD, 5 runs (80 atoms): 34 to 83 s each on 16 vCPUs (AMD EPYC, Intel Xeon).", "rev-vdW-DF2 relaxation of a slab in VASP, with the learned potential PET-MAD choosing the steps, 6 runs (80 atoms): 752 to 2,904 s each on 16 vCPUs (AMD EPYC, Intel Xeon).", "rev-vdW-DF2 single point on a slab in VASP, with Bader's charges by critic2, 10 runs (80 atoms): 3,027 to 10,116 s each on 16 vCPUs (AMD EPYC, Intel Xeon).", "RPBE, BEEF-vdW and r²SCAN+rVV10 single points on a slab in VASP, 5 runs (80 atoms): 10,784 to 16,135 s each on 16 vCPUs (AMD EPYC, Intel Xeon).", "rev-vdW-DF2 test for spin in VASP, 5 runs (80 atoms): 1,394 to 11,302 s each on 16 vCPUs (AMD EPYC, Intel Xeon)."]}